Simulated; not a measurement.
{"formula": "Y2O3", "space_group": "C2/m", "property": "lattice thermal conductivity", "of": {"temperature_K": 600}, "method": {"name": "the phonons' Boltzmann equation with three-phonon, four-phonon and isotope scattering, and wave-like tunnelling between branches, on forces from r²SCAN", "program": "The DFT code, phono3py 4.13 and FourPhonon 1.3, with our own scripts for the force constants", "known_error": "In our test of r²SCAN near 300 K on 7 crystals with such strongly damped phonons, it was typically a factor of 1.4 from the measured value, and mostly too low."}, "notes": ["The conductivity is a mean over directions, for the perfect lattice as it is at 0 K, whether or not that survives to this temperature.", "The force constants were fitted to the forces in 92 randomly displaced supercells, with Born charges found by perturbation theory with r²SCAN.", "The strongest bonds set the cubic forces' share, which says little of a loosely held atom.", "The carriers' medians are weighted by the heat that each mode carries, and that of the free path needn't be the product of the other two. These medians follow whichever modes still carry the heat, so more scattering can raise them.", "Branches are counted from the lowest at each wavevector.", "The phonons' mesh has 450 wavevectors, and a listed mode's share of the heat is that of all its equivalent wavevectors together. The modes nearest Γ also stand for the longer waves that the mesh misses, so their shares, and those of the lowest frequencies, depend on the mesh. The four-phonon rates are sampled at random, so the lifetime and share of a mode that is scattered mostly that way can be far off.", "Tunnelling between branches is in the conductivity, and is left out of the shares of the heat and of the medians. Tunnelling isn't calculated again for any figure in grains, with one isotope or without four-phonon scattering.", "The grains' walls are taken to scatter every phonon.", "Wavevectors q are in the reciprocal axes of the conventional cell.", "The remaining notes are on the crystal's structure and ground state.", "A real form can lie above another if it is made at high pressure or temperature. DFT can also misrank two forms, as r²SCAN puts rutile above anatase, and hcp Co above bcc.", "The gap in r²SCAN is typically 20 to 30% too narrow, by our tests."], "caution": "Some of these results are doubtful; see the notes after them.", "values": {"conductivity_W_per_m_K": 2.5, "conductivity_by_axis_W_per_m_K": {"a": 2.4, "b": 2.7, "c": 2.3}, "isotopically_pure_conductivity_W_per_m_K": 2.5, "conductivity_in_100_nm_grains_W_per_m_K": 2.1, "lattice_thermal_diffusivity_mm2_per_s": 0.87, "isochoric_heat_capacity_MJ_per_m3_K": 2.85, "heat_carriers": {"median_free_path_nm": 11, "median_speed_km_per_s": 3.5, "median_lifetime_ps": 2.9, "percent_of_heat_capacity_that_carries_half_the_heat": 0.53}, "frequency_below_which_heat_is_carried_cm-1": {"50%": 66, "90%": 257}, "percent_of_heat_by_frequency_cm-1": {"0 to 50": 29, "50 to 100": 36, "100 to 150": 11, "150 to 200": 9, "200 to 250": 5, "250 to 300": 2, "300 to 350": 1, "350 to 400": 1, "400 to 450": 2, "over 450": 4}, "percent_of_heat_by_branch": {"1": 14, "2": 29, "3": 20, "4": 4, "5": 3, "6": 2, "7 to 45": 28}, "modes_that_carry_the_most_heat": [{"branch": 2, "at": "q = (1/3, 0, 0)", "equivalent_wavevectors": 2, "frequency_cm-1": 34, "speed_km_per_s": 4.1, "lifetime_ps": 32, "percent_of_heat": 5.7}, {"branch": 3, "at": "q = (0, 0, 1/5)", "equivalent_wavevectors": 2, "frequency_cm-1": 58, "speed_km_per_s": 7.3, "lifetime_ps": 8.9, "percent_of_heat": 4.8}, {"branch": 3, "at": "q = (0, 1/15, 0)", "equivalent_wavevectors": 2, "frequency_cm-1": 45, "speed_km_per_s": 7.0, "lifetime_ps": 10, "percent_of_heat": 3.7}, {"branch": 2, "at": "q = (0, 1/15, 1/5)", "equivalent_wavevectors": 4, "frequency_cm-1": 43, "speed_km_per_s": 4.3, "lifetime_ps": 12, "percent_of_heat": 3.5}, {"branch": 2, "at": "q = (0, 1/15, 0)", "equivalent_wavevectors": 2, "frequency_cm-1": 27, "speed_km_per_s": 4.1, "lifetime_ps": 26, "percent_of_heat": 3.4}, {"branch": 3, "at": "q = (0, 1/15, 1/5)", "equivalent_wavevectors": 4, "frequency_cm-1": 66, "speed_km_per_s": 6.4, "lifetime_ps": 3.6, "percent_of_heat": 2.4}, {"branch": 3, "at": "q = (1/3, 1/15, 0)", "equivalent_wavevectors": 4, "frequency_cm-1": 73, "speed_km_per_s": 6.8, "lifetime_ps": 2.9, "percent_of_heat": 2.2}, {"branch": 2, "at": "q = (0, 0, 1/5)", "equivalent_wavevectors": 2, "frequency_cm-1": 29, "speed_km_per_s": 3.8, "lifetime_ps": 14, "percent_of_heat": 2.1}], "heat_capacity_weighted_anharmonic_linewidth_percent_of_frequency": 8.0, "cubic_forces_at_classical_thermal_displacements_percent_of_harmonic": 20, "four_phonon_percent_of_heat_carrying_phonons_scattering": 20, "tunnelling_percent_of_conductivity": 31}, "structure": {"cell": {"a": 13.947, "b": 3.489, "c": 8.613, "beta": 100.2}, "sites": [["Y", "4i", 0.1353, 0, 0.4875], ["Y", "4i", 0.1906, 0, 0.137], ["Y", "4i", 0.4671, 0, 0.1866], ["O", "2a", 0, 0, 0], ["O", "4i", 0.0291, 0, 0.6569], ["O", "4i", 0.2934, 0, 0.3767], ["O", "4i", 0.3254, 0, 0.0302], ["O", "4i", 0.3724, 0, 0.7177]], "relaxed_in": "r²SCAN", "starting_structure": "a calculated one from the Materials Project"}, "ground_state": {"method": "r²SCAN", "program": "dft", "energy_above_hull_meV_per_atom": 34, "magnetic_order": "none"}, "notes_on_the_results": {"notes": ["The conductivity would be 21% higher without four-phonon scattering, and unchanged in the relaxation-time approximation.", "Our own correction for the longest sound waves, which phono3py's mesh samples poorly, gives 12% of the conductivity.", "At 600 K its phonons are strongly damped. Heat then also shifts their frequencies, which is left out, and can change the value by a third or more.", "A separate calculation of its harmonic spectrum, by frozen waves, found no imaginary mode at its own wavevectors.", "The remaining notes are on the crystal's structure and ground state.", "The crystal lies 34 meV per atom above another structure of this formula, a measured one (COD 1513300) in space group Ia-3."]}, "run_times": {"this_property": ["Drawing of randomly displaced supercells: 2 s on 4 vCPUs (Intel Xeon).", "r²SCAN single point, 68 runs: from 7 s (75 atoms, 4 k-points) to 18 s (75 atoms, 2×2×2 k-mesh) on 16 vCPUs, summing to 11 min.", "r²SCAN single point, 28 runs: from 13 s to 18 s (both of those: 45 atoms, 2×2×2 k-mesh) on 4 vCPUs (AMD EPYC), summing to 7.3 min.", "r²SCAN DFPT permittivity and Born charges with their ground state (15 atoms, 60 k-points, 60-point k-mesh for the density and further k-points of its own for the field's response): 17 s on 4 vCPUs (AMD EPYC).", "phono3py and FourPhonon, phonon Boltzmann transport with three-phonon scattering and randomly sampled four-phonon processes, after a fit of force constants to given forces (15 atoms, 450 three-phonon q-points): 5.3 min on 16 vCPUs (AMD EPYC).", "Together these used 4.8 vCPU-hours."]}}